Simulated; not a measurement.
{"formula": "Nb2Be17", "space_group": "R-3m", "property": "Seebeck coefficient against doping and temperature", "of": {"carriers": "holes"}, "method": {"name": "Boltzmann equation at a constant relaxation time, on HSE06's bands with spin–orbit coupling, as our own script fitted them to its levels and r²SCAN's", "program": "The DFT code and BoltzTraP2 26.3.1", "known_error": "In our tests on five undoped semimetals at 300 K, it had the wrong sign in two, and missed the measured coefficients by 8 to 79 μV/K, while it gave another, Fe₂VAl, a false gap of about 1 eV. In later tests with the DFT code on ScAs and WSi₂, whose bands overlap by over 1 eV, it had the right signs, and missed their small coefficients by up to 7 μV/K. Our only test on a doped crystal whose bands overlap by over 0.1 eV in r²SCAN was Cu₃SbSe₄, which is really a semiconductor, and there it missed measured coefficients by up to 370 μV/K."}, "notes": ["Each mass is that of one parabolic band with as many holes and the same conductivity or Seebeck coefficient. Those are of the holes alone, and count the undoped crystal's own among them.", "The values without an axis are for grains of all orientations side by side.", "While one sign of carrier conducts, the coefficient depends on how the relaxation time changes with energy, and not on its length. The second set of values has scattering in proportion to the density of states, which in doped crystals missed measurements by more, nearly always falling short, and sometimes had the wrong sign. Among undoped semimetals it had the measured sign in CoSi, NbP, NbAs, TaAs and ScAs, but on r²SCAN's bands not in Fe₂VAl.", "Doping only moves the Fermi level in the static crystal's bands, which is crude at 10²¹ per cm³. Phonon drag and polarons are left out, and whether the crystal can be so doped or so heated isn't calculated."], "caution": "Some of these results are doubtful; see the notes after them.", "values": {"seebeck_coefficient_microvolt_per_K": null}, "structure": {"cell": {"a": 7.368, "c": 10.727}, "sites": [["Nb", "6c", 0, 0, 0.34], ["Be", "6c", 0, 0, 0.0989], ["Be", "9d", 0.5, 0, 0.5], ["Be", "18f", 0.2943, 0, 0], ["Be", "18h", 0.1641, 0.8359, 0.489]], "relaxed_in": "r²SCAN", "starting_structure": "a calculated one from the Materials Project"}, "ground_state": {"method": "r²SCAN", "program": "dft", "energy_above_hull_meV_per_atom": 0, "magnetic_order": "none"}, "notes_on_the_results": {"notes": ["The fit to HSE06's levels misses by more than our check allows. The interpolation misses further points by about 17 meV, which is more than our check allows. So the figures are only a guide, and aren't counted as this crystal's values.", "The bands are r²SCAN's, corrected by a fit to HSE06's own levels at 78 k-points. Near the edges the fit misses a point that is left out of it by about 49 meV, on average.", "The bands have an overlap of 1.78 eV, against an overlap of 1.59 eV in r²SCAN with spin–orbit coupling. A narrow gap or an overlap can change much with the method, and these results with it.", "Within 0.3 eV of their top, the valence bands have maxima at the zone-boundary point k = (0, 0, 1.5) (one valley). Here k is in the reciprocal axes of the conventional cell. Valleys with a barrier of under 15 meV between them count as one.", "BoltzTraP2 interpolated the bands from 740 k-points that symmetry leaves distinct, and misses further points in and around the overlap by about 17 meV.", "If the real crystal has a gap, even HSE06 may leave it too narrow or closed, since the structure was relaxed without one, which can move the bonds that set it.", "The undoped crystal's own electrons and holes change the coefficient by 10 μV/K or more up to 10²¹ per cm³ at 300 K, up to 10²¹ at 600 K and up to 10²¹ at 900 K, and the second set's often at heavier doping and lower temperature too. Those values hang on the overlap, and on giving electrons and holes the same relaxation time.", "The undoped values hang on the overlap, and the coefficient above all on the assumption that electrons and holes have the same relaxation time. At 300, 600 and 900 K the two sets disagree even in its sign, so the bands alone don't settle it.", "The highest power factor is sought among the dopings of 10¹⁷ to 10²¹ per cm³ that give the coefficient the carriers' own sign, and leave the Fermi level within 0.5 eV of the overlap. At 300, 600 and 900 K it is still rising at one of those limits. At 300, 600 and 900 K its coefficient is under 100 μV/K in size, so the carriers' own conduction of heat would leave a poor thermoelectric."]}, "run_times": {"this_property": ["r²SCAN+SOC single point with band energies, 10 runs (19 atoms, 400 k-points): from 15 s (bands at 35 k-points) to 58 s (bands at 132 k-points) on 16 vCPUs, summing to 4.5 min.", "Gaussian-process model of a hybrid's correction to the bands, 5 runs: 1 to 2 s each on 4 vCPUs (AMD EPYC), summing to 7 s.", "HSE06+SOC single point with band energies, 4 runs (19 atoms, 50 k-points, light settings): from 70 s (bands at 16 k-points) to 3.1 min (bands at 20 k-points) on 16 vCPUs, summing to 8.4 min.", "BoltzTraP2, band interpolation and Boltzmann transport (19 atoms, 10 bands, 740 irreducible k-points): 24 s on 4 vCPUs (AMD EPYC).", "BoltzTraP2, band interpolation and search for valleys (19 atoms, 10 bands, 740 irreducible k-points): 18 s on 4 vCPUs (AMD EPYC).", "Together these used 3.5 vCPU-hours."]}}